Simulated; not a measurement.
{"formula": "CsCu2F5", "space_group": "P2_1/c", "property": "electric field gradients and quadrupole couplings", "method": {"name": "r²SCAN+U (U = 3 eV on Cu)", "program": "dft", "known_error": "In our tests on 74 crystals, none a known magnet or with a U, 83 quadrupole couplings lay typically 10% from the measured ones, but small ones can be far off, and in four salts with nearly degenerate d orbitals Fe's Mössbauer splittings were mostly 1.6 to 3 times too large."}, "notes": ["The gradients are for atoms at rest. Vzz is the tensor's principal value of largest size. A coupling is the size of eQVzz/h, for the isotope's tabulated quadrupole moment Q (Stone, IAEA, INDC(NDS)-0833, 2021). A site's number counts its element's sites in the structure's order.", "The gradients are those of the magnetic state, whose order, uneven filling of the orbitals or slight distortion can give a site a gradient or an asymmetry that the structure's symmetry forbids. Where it makes a site's atoms differ, the largest is given. An NQR line leaves out the hyperfine field of that order, which would split it.", "The remaining notes are on the crystal's structure and ground state.", "In our tests on five chlorides and bromides, the gap in r²SCAN with a U was up to 1.5 eV too narrow. We have tested no fluoride, whose gap may be several eV too narrow.", "r²SCAN+U can choose the wrong magnetic order, or give one to a crystal that really has none."], "caution": "Some of these results are doubtful; see the notes after them.", "values": {"sites": {"Cs": {"Vzz_1e21_V_per_m2": 5.12, "asymmetry": 0.63, "isotope": "133Cs", "quadrupole_coupling_size_MHz": 0.424, "highest_NQR_line_MHz": 0.087}, "Cu1": {"Vzz_1e21_V_per_m2": -25.1, "asymmetry": 0.61, "Vzz_axis": "at 89° to its shortest bond (to F)", "isotope": "63Cu", "quadrupole_coupling_size_MHz": 133, "highest_NQR_line_MHz": 70.7}, "Cu2": {"Vzz_1e21_V_per_m2": -18.2, "asymmetry": 0.15, "Vzz_axis": "at 89° to its shortest bond (to F)", "isotope": "63Cu", "quadrupole_coupling_size_MHz": 96.9, "highest_NQR_line_MHz": 48.6}, "Cu3": {"Vzz_1e21_V_per_m2": -19.6, "asymmetry": 0.29, "Vzz_axis": "at 87° to its shortest bond (to F)", "isotope": "63Cu", "quadrupole_coupling_size_MHz": 104, "highest_NQR_line_MHz": 52.9}, "F1": {"Vzz_1e21_V_per_m2": 12.1, "asymmetry": 0.34}, "F2": {"Vzz_1e21_V_per_m2": 10.5, "asymmetry": 0.07}, "F3": {"Vzz_1e21_V_per_m2": 11.3, "asymmetry": 0.27}, "F4": {"Vzz_1e21_V_per_m2": 11.5, "asymmetry": 0.39}, "F5": {"Vzz_1e21_V_per_m2": 8.05, "asymmetry": 0.85}}}, "structure": {"cell": {"a": 7.129, "b": 7.395, "c": 11.025, "beta": 122.15}, "sites": [["Cs", "4e", 0.1233, 0.0275, 0.3808], ["Cu", "2a", 0, 0, 0], ["Cu", "2b", 0.5, 0, 0], ["Cu", "4e", 0.4968, 0.2323, 0.7631], ["F", "4e", 0.1892, 0.0278, 0.9281], ["F", "4e", 0.1934, 0.221, 0.1533], ["F", "4e", 0.1988, 0.6761, 0.6469], ["F", "4e", 0.4261, 0.5236, 0.2566], ["F", "4e", 0.4793, 0.7481, 0.5286]], "relaxed_in": "r²SCAN+U (U = 3 eV on Cu)", "starting_structure": "a measured one from the Crystallography Open Database"}, "ground_state": {"method": "r²SCAN+U", "program": "dft", "energy_above_hull_meV_per_atom": 0, "magnetic_order": "antiferromagnetic"}, "notes_on_the_results": {"notes": ["By Löwdin's projections, Cu1's d orbitals hold 9.14 electrons, and dxy + dx²−y² − (dxz + dyz)/2 − dz² is −0.75, with z along the axis of Vzz; Cu2's d orbitals hold 9.17 electrons, and dxy + dx²−y² − (dxz + dyz)/2 − dz² is −0.75, with z along the axis of Vzz; Cu3's d orbitals hold 9.17 electrons, and dxy + dx²−y² − (dxz + dyz)/2 − dz² is −0.74, with z along the axis of Vzz. These counts move charge from anions to cations, so they compare only between sites with like neighbours, and to about 0.03 electron. A positive imbalance makes Vzz more positive, but uneven p orbitals, which aren't counted, often outweigh it.", "Where the asymmetry is near 1, Vzz's sign and axis say little.", "The remaining notes are on the crystal's structure and ground state.", "The electrons with a U may settle in several states, and this is the lowest that a search found in this cell."]}, "run_times": {"this_property": ["r²SCAN+U single point with electric field gradients (32 atoms, 90 k-points, spin-polarised): 63 s on 16 vCPUs (AMD EPYC).", "r²SCAN+U single point (32 atoms, 90 k-points, spin-polarised): 3.0 min on 16 vCPUs (AMD EPYC).", "Together these used 66 vCPU-minutes."]}}